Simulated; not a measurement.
{"material": "amorphous Sb₂₉S₃₈Se₃₃", "nominal_atomic_percent": {"S": 38.0, "Sb": 29.0, "Se": 33.0}, "how_its_cells_were_made": "A learned potential (a NEP) made 4 melts of about 100 atoms. Molecular dynamics on the forces of r²SCAN+rVV10, by our DFT code at Γ and a low cutoff, cooled them from 1200 to 300 K at 14 K/ps, under 0.3 GPa. The same functional and build, without spin, then relaxed each glass's atoms and volume at 0 K. The load was chosen to bring six trial glasses near their measured densities when a learned potential cooled them. So fast a quench leaves more disorder than a real glass has, and keeps some of its melt's bonds. The composition may really crystallise or unmix.", "cells": 4, "density": {"method": "The volume that r²SCAN+rVV10 gave in our DFT code, after its own quench.", "known_error": "It wasn't checked against measurements of glasses with Sb or Te.", "g_per_cm3": 4.1}, "thermal_conductivity": {"method": "Calculated by the harmonic theory of Allen and Feldman, in r²SCAN+rVV10 without spin, by our plane-wave PAW DFT code. That relaxed each cell's atoms again at its volume, to 0.003 eV/Å, and found its force constants by perturbation theory, at 300 eV and Γ. They were interpolated to 4×4×4 wavevectors, with the long-ranged forces of the Born charges. A mode's diffusivity sums its couplings to the others by the heat flux, and we gave that sum's delta function a Gaussian's standard deviation of 0.4 to 0.44 meV, which is four spacings of the lower half of the modes. The modes have Bose–Einstein statistics, and the structure is frozen at every temperature. Anharmonicity, the long free paths of sound waves, any electrons' heat and a film's interfaces are left out.", "known_error": "It usually reads low, and it failed its check on changes. For about 35 chalcogenide glasses and films at room temperature, it gave a median of about 0.75 of the measured value, and 0.6 to 1.15 for eight in ten. Most bulk selenides read about 0.7, as did Ge₂Sb₂Te₅, the best-measured film, while one laboratory's films and two Te-rich glasses mostly read high. It followed the changes among bulk Ge–Ga–Se glasses, but among like tellurides it did worse than assuming none. Other temperatures are unchecked, and many such glasses soften or crystallise below 600 K. Those checks were on cells that learned potentials had cooled, and none has tested cells that DFT cooled.", "numerical_tests": "In tests on about ten chalcogenide cells, another k-point moved the value at 300 K by up to 4%, and the recommended 500 eV by about 1% at most. Leaving out the Born charges' forces lowered it by 2 to 6%. VASP's force constants, with our own sum, gave 7% more in one cell. Twice the atoms moved GeSe₂'s by −1 ± 3%.", "cautions": ["Some of these results are doubtful; see the notes after them."], "at_300_k_w_per_m_k": 0.143, "its_standard_error_over_the_cells": 0.003, "by_cell_at_300_k_w_per_m_k": {"1": 0.15, "2": 0.144, "3": 0.138, "4": 0.138}, "thermal_diffusivity_at_300_k_mm2_per_s": 0.11, "by_temperature_w_per_m_k": {"100 K": 0.128, "150 K": 0.136, "200 K": 0.14, "250 K": 0.142, "300 K": 0.143, "400 K": 0.144, "500 K": 0.145, "600 K": 0.145}, "notes_on_the_results": {"cautions": ["In cell 1, some interpolated modes away from Γ are imaginary, and are left out."]}}, "thermodynamics": {"method": "Our harmonic sums over the same r²SCAN+rVV10 modes of our DFT code, at constant volume.", "known_error": "They weren't checked against measurements. They leave out anharmonicity, expansion, the glass transition and the configurational entropy.", "heat_capacity_j_per_g_k": {"100 K": 0.225, "150 K": 0.271, "200 K": 0.295, "250 K": 0.309, "300 K": 0.317, "400 K": 0.326, "500 K": 0.331, "600 K": 0.333}, "vibrational_entropy_at_300_k_j_per_k_and_mole_of_atoms": 40.2, "zero_point_energy_mev_per_atom": 29.4}, "vibrations": {"method": "Our sums over the same harmonic r²SCAN+rVV10 modes and Allen–Feldman diffusivities of our DFT code, with the cells pooled. A participation ratio is 1 where all atoms share a mode's energy equally.", "known_error": "They weren't checked against measurements. In four cells of various glasses, VASP's wavenumbers agreed within about 5 cm⁻¹ (root mean square). So small a cell describes the lowest band poorly, and overstates a localised mode's participation ratio.", "columns": ["per cent of the modes", "their mean diffusivity in mm²/s", "per cent of the conductivity at 300 K", "their mean participation ratio at Γ", "per cent of the infrared intensity at Γ, by the Born charges of every cell"], "by_wavenumber_per_cm": {"0 to 50": [17.3, 0.293, 49.3, 0.41, 2.7], "50 to 100": [23.6, 0.135, 30.8, 0.38, 7.6], "100 to 150": [15.7, 0.063, 9.4, 0.25, 13.1], "150 to 200": [10.9, 0.038, 3.8, 0.11, 19.0], "200 to 250": [9.1, 0.019, 1.5, 0.08, 11.9], "250 to 300": [8.4, 0.034, 2.4, 0.07, 24.7], "300 to 350": [9.6, 0.035, 2.7, 0.08, 17.4], "350 to 400": [2.9, 0.004, 0.1, 0.03, 2.7], "400 to 450": [0.6, 0.0, 0.0, 0.02, 0.3], "450 to 500": [1.6, 0.001, 0.0, 0.02, 0.6], "500 to 550": [0.3, 0.0, 0.0, 0.02, 0.1]}}, "dielectric_response": {"method": "Perturbation theory in r²SCAN+rVV10 by our DFT code, on one shifted k-point, with the ions' part from the harmonic modes at Γ. One soft mode can dominate that part in a cell, so these are medians over every cell.", "known_error": "These weren't checked against measurements, and defect levels in a quenched cell's gap can inflate them. In 99 chalcogenide cells the electronic constant was a median 6% above that of a method in VASP, and the static one 9%. In cell 2, the program warned that the k-points may be too few for this response.", "electronic_dielectric_constant": 7.68, "static_dielectric_constant": 16.5, "mean_born_charges_e": {"S": -1.35, "Sb": 2.85, "Se": -0.94}}, "run_times": ["r²SCAN+rVV10 dynamics in our DFT code, for one of a quench's four stages, 16 runs (97 to 103 atoms): 223 to 472 s each on one H200.", "r²SCAN+rVV10 relaxation in our DFT code, 4 runs (97 to 103 atoms): 113 to 414 s each on 8 vCPUs (AMD EPYC, Intel Xeon).", "r²SCAN+rVV10 relaxation, perturbation theory with a field and Allen–Feldman sums in our DFT code, 4 runs (97 to 103 atoms): 645 to 2,295 s each on 16 vCPUs (Intel Xeon)."]}